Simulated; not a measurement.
{"formula": "SrMgSnSe4", "space_group": "Fdd2", "property": "the band gap in LAK, TASK, mTASK or HLE17, semilocal stand-ins for a hybrid", "method": {"name": "a meta-GGA made for gaps, starting from the crystal as relaxed in r²SCAN+rVV10", "program": "VASP 6.6.1", "settings": {"functional": "HLE17"}, "run_in": "HLE17", "in_general": "Each meta-GGA is self-consistent on the ground state's structure and magnetic order, without spin–orbit coupling. Against measured gaps, our mean signed errors for s–p semiconductors and for insulators over 4.5 eV were: TASK +0.1 and −0.5 eV, mTASK +0.4 and +0.5, LAK −0.2 and −2.4, HLE17 −0.3 and −1.7, and r²SCAN −0.6 and −2.5. All were low for oxides with empty d shells, and TASK averaged −0.7 in oxides and fluorides. VASP gives the levels, and our own scripts find the band edges. Any check in GPAW calls Libxc through a wrapper of our own for LAK and HLE17, and makes some of its PAW files afresh.", "caveats": ["HLE17's authors scaled its exchange and correlation empirically, partly to match semiconductors' measured band gaps, and this crystal may have been among those used."]}, "structure": {"cell": {"a": 21.787, "b": 21.918, "c": 13.425}, "sites": [["Sr", "8a", 0, 0, 0], ["Sr", "8a", 0, 0, 0.496], ["Sr", "16b", 0.0018, 0.2473, 0.9976], ["Mg", "16b", 0.0732, 0.3745, 0.283], ["Mg", "16b", 0.1126, 0.3764, 0.7501], ["Sn", "16b", 0.0693, 0.1252, 0.2067], ["Sn", "16b", 0.1151, 0.1246, 0.7473], ["Se", "16b", 0.0319, 0.1232, 0.8767], ["Se", "16b", 0.0328, 0.3758, 0.6137], ["Se", "16b", 0.037, 0.3743, 0.1026], ["Se", "16b", 0.0389, 0.1268, 0.3875], ["Se", "16b", 0.1231, 0.2147, 0.6286], ["Se", "16b", 0.1236, 0.0365, 0.6249], ["Se", "16b", 0.124, 0.0348, 0.1288], ["Se", "16b", 0.1241, 0.2146, 0.1257]], "relaxed_in": "r²SCAN+rVV10", "starting_structure": "a measured one from the Crystallography Open Database"}, "values": {"band_gap_in_HLE17_in_eV": 2.32, "excess_of_the_least_direct_gap_over_the_band_gap_in_HLE17_in_eV": 0}, "notes_on_the_results": {"notes": ["Band gap in HLE17, by VASP, on the structure that r²SCAN+rVV10 gave: 2.32 eV, direct, at Γ.", "Band gap in r²SCAN+rVV10 itself, by our DFT code in the ground state: 2.40 eV, direct, at Γ."]}, "run_times": {"this_calculation": ["VASP, HLE17 ground state and band-edge search (56 atoms, 2×2×2 k-mesh): 47 min on 60 vCPUs (Intel Xeon)."]}}